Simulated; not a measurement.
{"formula": "BaCu3InS4", "space_group": "Ama2", "property": "spin–orbit splittings at the band edges", "method": {"name": "r²SCAN with spin–orbit coupling", "program": "dft", "known_error": "In our tests on 11 semiconductors with no atom heavier than tellurium, r²SCAN's split-off energies were typically 5% under the measured ones (in Carrier and Wei, arXiv:cond-mat/0403409), while its gaps are usually too narrow, and its spin splittings have had only one test against measurement (Sakano et al., arXiv:1205.3005)."}, "notes": ["The bands, and so the gap, were made self-consistent with spin–orbit coupling, with no atom moved.", "Coordinates of k are in the reciprocal axes of the conventional cell.", "The remaining notes are on the crystal's structure and ground state.", "r²SCAN puts Cu's and Ag's filled d levels too high, so such a compound's gap is typically 0.6 to 1.1 eV too narrow, and can close."], "values": {"r²SCAN_gap_without_the_coupling_eV": 1.15, "r²SCAN_gap_with_the_coupling_eV": 1.15, "valence_top_at": "zone-boundary point k = (0, 1, 0)", "conduction_bottom_at": "Γ", "valence_spin_splitting_meV": 0, "valence_spin_splitting_coefficient_α_eV_Å": "under 0.05", "conduction_spin_splitting_meV": 0, "conduction_spin_splitting_coefficient_α_eV_Å": "under 0.05"}, "measured": ["Measured: band gap 2.02 eV (UV-vis diffuse reflectance)."], "structure": {"cell": {"a": 10.557, "b": 10.763, "c": 6.684}, "sites": [["Ba", "4a", 0, 0, 0], ["Cu", "4b", 0.25, 0.1126, 0.2976], ["Cu", "8c", 0.1234, 0.2136, 0.5879], ["In", "4b", 0.25, 0.3653, 0.0888], ["S", "4b", 0.25, 0.0754, 0.7508], ["S", "4b", 0.25, 0.4056, 0.7296], ["S", "8c", 0.0738, 0.248, 0.2547]], "relaxed_in": "r²SCAN", "starting_structure": "a calculated one from the Open Quantum Materials Database"}, "ground_state": {"method": "r²SCAN", "program": "dft", "energy_above_hull_meV_per_atom": 12, "magnetic_order": "none"}, "notes_on_the_results": {"notes": ["Without the coupling, neither edge is a threefold level that lies clear of the other bands, so no split-off energy is given.", "Spins at the valence edge: the band's two branches lie within 1 meV of each other. Near the zone-boundary point k = (0, 1, 0) they have no splitting that is linear in k, or one with a coefficient under 0.05 eV Å. The fit gives about 0.029, which is too small to be resolved here.", "Spins at the conduction edge: the band's two branches lie within 1 meV of each other. Near Γ they have no splitting that is linear in k, or one with a coefficient under 0.05 eV Å. The fit gives about 0.028, which is too small to be resolved here."]}, "run_times": {"this_property": ["r²SCAN+SOC single point with band energies (18 atoms, 32 k-points, with a search for the band edges over many further k-points): 1.7 min on 16 vCPUs (Intel Xeon)."]}}